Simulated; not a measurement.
{"formula": "Sr4AgGa", "space_group": "P4/mmm", "property": "plasma frequency and Fermi velocity", "method": {"name": "r²SCAN", "program": "The DFT code and BoltzTraP2 26.3.1", "known_error": "In our tests on 28 metals, its plasma frequencies missed the measured ones by 13% in the median and were mostly too high, most of all in the magnets Fe and FeSn, at 1.7 and 2.6 times the measured."}, "notes": ["BoltzTraP2 interpolated the bands from 338 irreducible k-points. The sums over the Fermi surface are at 300 K, without spin–orbit coupling. The plasma frequency is Drude's, unscreened. All electrons are taken to have one mean free path λ, which isn't calculated. Correlations that make electrons heavier are left out.", "These are the figures of the magnetic order that is given, and can change much with that order.", "The remaining notes are on the crystal's structure and ground state.", "r²SCAN can give a metal moments that are too large, or that the real one lacks, and can choose the wrong order."], "structure": {"cell": {"a": 3.946, "c": 14.538}, "sites": [["Sr", "2g", 0, 0, 0.3716], ["Sr", "2h", 0.5, 0.5, 0.1305], ["Ag", "1a", 0, 0, 0], ["Ga", "1d", 0.5, 0.5, 0.5]], "relaxed_in": "r²SCAN", "starting_structure": "a calculated one from the Alexandria database"}, "values": {"plasma_frequency_eV": 2.87, "rms_fermi_velocity_1e5_m_per_s": 4.92, "resistivity_times_mean_free_path_1e-16_ohm_m2": 32.1, "lowest_plasma_frequency_eV": 1.52, "highest_plasma_frequency_eV": 3.35, "resistivity_times_mean_free_path_along_best_axis_1e-16_ohm_m2": 23.7, "resistivity_times_mean_free_path_along_worst_axis_1e-16_ohm_m2": 111}, "ground_state": {"method": "r²SCAN", "program": "dft", "energy_above_hull_meV_per_atom": 35, "magnetic_order": "antiferromagnetic"}, "notes_on_the_results": {"notes": ["The plasma frequency is 3.35 eV in the ab plane and 1.52 along c, with a root mean square of 2.87. On their own k-mesh, these sums have 0.49 states per eV and atom at the Fermi level.", "The resistivity times λ is 23.7 × 10⁻¹⁶ Ω m² in the ab plane and 111 along c, with a harmonic mean of 32.1."]}, "run_times": {"this_property": ["r²SCAN single point with band energies, 7 runs (12 atoms, 196 k-points, spin-polarised): from 37 s (bands at 30 k-points) to 2.2 min (bands at 320 k-points) on 16 vCPUs (AMD EPYC), summing to 9.2 min.", "BoltzTraP2, band interpolation and Boltzmann transport, 4 runs (12 atoms): from 6 s (14 bands, 30 irreducible k-points) to 11 s (18 bands, 338 irreducible k-points) on 4 vCPUs (AMD EPYC), summing to 34 s.", "Together these used 2.5 vCPU-hours."]}}